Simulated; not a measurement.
{"formula": "Li2B10H10", "space_group": "P6_422", "property": "band gap under pressure", "method": {"name": "r²SCAN, from cells of slightly less and more volume with the shape and atoms relaxed, at 0 K", "program": "dft", "known_error": "In our tests of r²SCAN on nine mostly stiff crystals without moments, the gap's dE/d ln V was on average 1.0 eV from the measured one and its dE/dP 7 meV per GPa, though a soft crystal's error per GPa can be many times that."}, "notes": ["The remaining notes are on the crystal's structure and ground state.", "The gap in r²SCAN is typically 20 to 30% too narrow, by our tests."], "caution": "Some of these results are doubtful; see the notes after them.", "values": {"gap_slope_with_pressure_meV_per_GPa": -43.4, "gap_slope_with_log_volume_eV": 0.77, "least_direct_gap_slope_with_log_volume_eV": 0.77, "hydrostatic_bulk_modulus_GPa": 17.7}, "structure": {"cell": {"a": 7.033, "c": 14.694}, "sites": [["Li", "6f", 0.5, 0, 0.2446], ["B", "6i", 0.3486, 0.6972, 0], ["B", "12k", 0.1215, 0.4902, 0.2517], ["B", "12k", 0.1245, 0.3925, 0.3668], ["H", "6i", 0.2504, 0.5008, 0], ["H", "12k", 0.0886, 0.2711, 0.6033], ["H", "12k", 0.1931, 0.4626, 0.1823]], "relaxed_in": "r²SCAN", "starting_structure": "a measured one, of the deuterated compound, from the Crystallography Open Database"}, "ground_state": {"method": "r²SCAN", "program": "dft", "energy_above_hull_meV_per_atom": 63, "band_gap_eV": 5.32, "magnetic_order": "none"}, "notes_on_the_results": {"notes": ["With 2% less and more volume (steps of 0.02 in ln V), and the shape and atoms relaxed, the pressure changes by +0.38 and −0.33 GPa, which is a bulk modulus of 17.7 GPa. Each 1% of volume changes a by 0.40% and c by 0.19%.", "The r²SCAN gap changes by −16 meV when squeezed and by +15 meV when stretched, so dE/d ln V is 0.77 eV and dE/dP is −43.4 meV per GPa.", "The least direct gap changes by −16 meV when squeezed and by +15 meV when stretched, so its dE/d ln V is 0.77 eV and its dE/dP is −43.1 meV per GPa.", "A slope of under 1 eV in the volume is within the method's error, so even its sign is unsure."]}, "run_times": {"this_property": ["r²SCAN relaxation in a fixed cell, 5 runs (66 atoms, 81 k-points): from 16 s (1 step) to 30 s (6 steps) on 16 vCPUs (AMD EPYC), summing to 1.8 min.", "r²SCAN single point with band energies, 3 runs (66 atoms, 32 k-points): from 13 s (bands at 16 k-points) to 17 s (bands at 24 k-points) on 16 vCPUs (AMD EPYC), summing to 46 s.", "Together these used 41 vCPU-minutes."]}}